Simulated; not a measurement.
{"formula": "FePt6Sn", "space_group": "P4/mmm", "property": "orbital make-up of the electronic states", "method": {"name": "r²SCAN, with Löwdin's projections of the states", "program": "our DFT code", "known_error": "In our tests on 61 crystals, our DFT code and VASP agreed within 0.05 eV on a centre and 1 point on a share nine times in ten, but another choice of orbitals often changes a share by 10 to 60% of itself, and typically moves a centre by 0.1 eV, or by 0.3 for an early metal's d and 0.7 for a metal's p."}, "notes": ["Our DFT code projects the states on free atoms' orbitals, made orthogonal by Löwdin's method, and our own script averages over energy, so counts and shares are approximate.", "A shell's centre is the mean energy of the middle 80% of its filled states, over all its element's atoms, and its marks are the means around their 10% and 90% points. Its count includes its share of the bonds, so a formally empty shell has one too.", "Energies are from the Fermi level, and states are counted down to −12 eV, or −17 for Sn 5s and Sn 5p. A shell may have gaps between its marks, so its centre is a mean and needn't be a level. Weight in a distant band can pull a mark far out, and the centre too.", "Densities of states are of both spins, and are converged to about 5%, except beside narrow peaks and in dips. Those at the Fermi level are averaged over about 0.1 eV, so beside a steep edge they take in its tail.", "The rest of the states lies in shells that aren't named, such as most elements' outer s, or in no orbital, as between the atoms. Most metals' empty p shells aren't projected on, so their neighbours' counts and shares take in part of that weight.", "These states are calculated without spin–orbit coupling, which would split Pt 5d and Sn 5p.", "The remaining notes are on the crystal's structure and ground state.", "r²SCAN puts the magnetic metals Cr, Fe and Co too low in energy beside many of their compounds, so one that has been made can seem unstable, most of all where that element is among its competing phases.", "r²SCAN can give a metal moments that are too large, or that the real one lacks, and can choose the wrong order."], "structure": {"cell": {"a": 3.948, "c": 7.952}, "sites": [["Fe", "1a", 0, 0, 0], ["Pt", "1c", 0.5, 0.5, 0], ["Pt", "1d", 0.5, 0.5, 0.5], ["Pt", "4i", 0, 0.5, 0.2387], ["Sn", "1b", 0, 0, 0.5]], "relaxed_in": "r²SCAN", "starting_structure": "a calculated one from the Alexandria database"}, "values": {"filled_shells": {"Fe 3d": {"electrons_per_atom": 6.3, "centre_eV": -4.41, "lower_mark_eV": -6.2, "upper_mark_eV": -1.6}, "Pt 5d": {"electrons_per_atom": 9.0, "centre_eV": -3.52, "lower_mark_eV": -6.1, "upper_mark_eV": -1.1}, "Sn 5s": {"electrons_per_atom": 1.4, "centre_eV": -8.15, "lower_mark_eV": -10.8, "upper_mark_eV": -1.1}, "Sn 5p": {"electrons_per_atom": 2.5, "centre_eV": -5.28, "lower_mark_eV": -7.9, "upper_mark_eV": -1.7}}, "states_at_the_fermi_level_per_eV_per_atom": 0.49, "mean_states_per_eV_per_atom_in_ranges_from_the_fermi_level": {"−1.5 to 0 eV": 0.81, "−0.3 to 0 eV": 0.65, "0 to 0.3 eV": 0.4, "0 to 1.5 eV": 0.61}, "shares_at_the_fermi_level_percent": {"Pt 5d": 91, "Fe 3d": 3, "Sn 5p": 2, "the rest": 5}, "states_at_the_fermi_level_per_eV_per_atom_of_its_element": {"Fe 3d": 0.11, "Pt 5d": 0.59, "Sn 5s": 0.009, "Sn 5p": 0.063}}, "ground_state": {"method": "r²SCAN", "program": "our DFT code", "energy_above_hull_meV_per_atom": 8, "magnetic_order": "antiferromagnetic"}, "notes_on_the_results": {"notes": ["Within 1.5 eV of the Fermi level the density of states, per eV and atom and averaged over about 0.1 eV, is highest (1.30) at +0.65 eV. It stays above half of that from +0.43 to +0.93 eV. Within 1.5 eV of the Fermi level it is lowest (0.29) at +1.25 eV."]}, "run_times": {"this_property": ["Our DFT code, r²SCAN single point with density of states (16 atoms, 225 k-points, 1,377-point k-mesh for the density of states, spin-polarised): 57 s on 16 vCPUs (AMD EPYC)."]}}